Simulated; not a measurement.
{"formula": "AgIrO3", "space_group": "P-1", "property": "altermagnetism and spin splitting", "method": {"name": "r²SCAN", "program": "dft", "known_error": "Its classing of a given order agreed with a second analysis for all 137 antiferromagnets in our tests, so it is as sure as the calculated order and structure."}, "notes": ["These values belong to the calculated collinear order, which may well not be the real one, and another order would have others.", "The values leave out spin–orbit coupling.", "The remaining notes are on the crystal's structure and ground state.", "Without a U, r²SCAN can turn an insulating oxide or halide with moments into a metal.", "The magnetic orders were compared without spin–orbit coupling, which is strong on Ir, and can change which is lowest.", "r²SCAN can give a metal moments that are too large, or that the real one lacks, and can choose the wrong order."], "structure": {"cell": {"a": 5.251, "b": 5.307, "c": 6.027, "alpha": 100.2, "beta": 105.23, "gamma": 119.14}, "sites": [["Ag", "2i", 0.2271, 0.1896, 0.3983], ["Ir", "2i", 0.3321, 0.6701, 0.9979], ["O", "2i", 0.1004, 0.458, 0.1876], ["O", "2i", 0.2759, 0.288, 0.8011], ["O", "2i", 0.4846, 0.0902, 0.1971]], "relaxed_in": "r²SCAN", "starting_structure": "a calculated one from the Open Quantum Materials Database"}, "values": {"is_altermagnet": false, "largest_spin_moment_within_a_sphere_μB": 0.57}, "ground_state": {"method": "r²SCAN", "program": "dft", "energy_above_hull_meV_per_atom": 57, "magnetic_order": "antiferromagnetic"}, "notes_on_the_results": {"notes": ["In the calculated order, spins are opposed in half of the Ir–Ir pairs at 3.05 Å and in none at 3.08 Å. The real crystal's pattern can be another.", "It isn't an altermagnet, since a translation takes one spin's atoms to the other's, which makes the two spins' bands the same at every k-point. None of the orders that were searched is one.", "The remaining notes are on the crystal's structure and ground state.", "The crystal's relaxation began in space group R-3 with 10 atoms in the primitive cell, and didn't keep that symmetry.", "Spin–orbit coupling takes the ground state's density of states at the Fermi level from 0.25 to 0.38 per eV per atom.", "Spin–orbit coupling takes the ground state's largest spin moment from 0.57 to 0.32 μB."]}}